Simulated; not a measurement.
{"formula": "ZnSnSb2", "space_group": "I-42d", "property": "the electronic permittivity and Born charges in a chosen functional, on the same structure", "method": {"name": "the electrons' response, starting from the crystal as relaxed in r²SCAN+rVV10", "program": "our DFT code", "settings": {"functional": "r2scan"}, "as_run": ["Our DFT code calculated the response to a field by perturbation theory in r²SCAN, on the structure from r²SCAN+rVV10."], "in_general": "Perturbation theory in the chosen functional, with no U, gives the electrons' response to a uniform field, with local fields and exchange and correlation. The structure and magnetic order stay the ground state's, so a difference between functionals is the electrons' alone. Against about 20 crystals' measurements, the mean permittivity in PBEsol was typically 10% high, in r²SCAN 4% high and in HSE06 2% off, more at narrow gaps. Our DFT code, or in a repeat VASP, gives the permittivity and the Born charges, and our own scripts impose the crystal's symmetry and the charges' sum rule, and take square roots for the indices."}, "notes": ["Our DFT code calculated the response to a field by perturbation theory in r²SCAN, on the structure from r²SCAN+rVV10."], "structure": {"cell": {"a": 6.28, "c": 12.601}, "sites": [["Zn", "4a", 0, 0, 0], ["Sn", "4b", 0, 0, 0.5], ["Sb", "8d", 0.2233, 0.25, 0.125]], "relaxed_in": "r²SCAN+rVV10", "starting_structure": "a calculated one from the Materials Project"}, "values": {"electronic_permittivity_in_r²SCAN": null, "refractive_index_in_r²SCAN": null, "birefringence_in_r²SCAN": null}, "notes_on_the_results": {"notes": ["This tool's values are printed only as calculated, and are too unsure to count as results. In r²SCAN the least direct gap is under 0.3 eV, which is the limit that we set for relying on the response to a field.", "Electronic permittivity ε∞, with the ions held: 17.42 in the plane of a and b and 17.17 along c, with a mean of 17.34. Well below the gap and above the vibrations, the mean gives a refractive index of 4.164, and the birefringence is 0.029, with the lower index for a field along c.", "Born charges in e, as means over directions: Zn +1.62, Sn +1.66, Sb −1.64 (principal values −2.15, −1.45 and −1.32)."]}, "run_times": {"this_calculation": ["Our DFT code, r²SCAN single point (8 atoms, 147 k-points): 15 s on 4 vCPUs (Intel Xeon).", "Our DFT code, r²SCAN DFPT permittivity and Born charges with their ground state (8 atoms, 147 k-points, 3,072-point non-uniform k-mesh for the field's response in a reduced basis): 29 min on 32 vCPUs (AMD EPYC).", "Together these used 15 vCPU-hours."]}}